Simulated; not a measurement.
{"formula": "AlGeTe", "space_group": "R-3m", "property": "effective masses", "method": {"name": "r²SCAN+rVV10 without spin–orbit coupling or phonons, as the bare bands' conductivity masses, averaged over each edge's carriers at 300 K", "program": "The DFT code and BoltzTraP2 26.3.1", "known_error": "In our tests against HSE06 with spin–orbit coupling, r²SCAN's mean masses were 8% off for the electrons of 12 semiconductors and 13% off for the holes of nine, which were mostly too light."}, "notes": ["A carrier's mass is the harmonic mean over directions.", "The distance to the next band is the least at one k-point, among the states within 0.1 eV of the edge.", "Spin–orbit coupling on its heavy atoms can change the masses markedly.", "Coordinates of k are in the reciprocal axes of the conventional cell.", "The remaining notes are on the crystal's structure and ground state.", "Without spin–orbit coupling, a narrow gap in r²SCAN+rVV10 of a compound of Sb, Te, Hg or Tl can be too wide as well as too narrow."], "structure": {"cell": {"a": 4.055, "c": 35.526}, "sites": [["Al", "6c", 0, 0, 0.2472], ["Ge", "6c", 0, 0, 0.1782], ["Te", "6c", 0, 0, 0.3839]], "relaxed_in": "r²SCAN+rVV10", "starting_structure": "a calculated one, made by putting other elements into a structure from the Materials Project or the Crystallography Open Database and relaxing it with the learned potential PET-OMat"}, "values": {"electron_mass_mₑ": 0.099, "electron_masses_by_direction_mₑ": {"in the ab plane": 0.07, "along c": 0.56}, "electron_density_of_states_mass_mₑ": 0.13, "effective_density_of_conduction_states_at_300_K_per_cm3": 1.1e+18, "conduction_bottom_at": "zone-boundary point k = (0, 0, 1.5)", "distance_to_the_next_conduction_band_eV": 1.17, "hole_mass_mₑ": 0.34, "hole_masses_by_direction_mₑ": {"in the ab plane": 1.1, "along c": 0.15}, "hole_density_of_states_mass_mₑ": 0.53, "effective_density_of_valence_states_at_300_K_per_cm3": 9.7e+18, "valence_top_at": "zone-boundary point k = (0, 0, 1.5)", "distance_to_the_next_valence_band_eV": 0.41}, "ground_state": {"method": "r²SCAN+rVV10", "program": "dft", "energy_above_hull_meV_per_atom": 0, "magnetic_order": "none"}, "run_times": {"this_property": ["r²SCAN+rVV10 single point with band energies, 2 runs (6 atoms, 128 k-points): 8 s (bands at 48 k-points) and 13 s (bands at 117 k-points) on 4 vCPUs (AMD EPYC).", "r²SCAN+rVV10 single point with band energies, 4 runs (6 atoms, 128 k-points): from 5 s (bands at 214 k-points) to 7 s (bands at 320 k-points) on 16 vCPUs (AMD EPYC), summing to 23 s.", "BoltzTraP2, band interpolation and Boltzmann transport (6 atoms, 3 bands, 542 irreducible k-points): 25 s on 4 vCPUs (Intel Xeon).", "Together these used 9.2 vCPU-minutes."]}}